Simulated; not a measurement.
{"formula": "Mg2ZnSeS2", "space_group": "Cmc2_1", "property": "Seebeck coefficient against doping and temperature", "of": {"carriers": "holes"}, "method": {"name": "Boltzmann equation at a constant relaxation time, on r²SCAN's bands with spin–orbit coupling", "program": "The DFT code and BoltzTraP2 26.3.1"}, "notes": ["BoltzTraP2 interpolated the bands from 100 k-points that symmetry leaves distinct, and misses further points near the edges by about 1 meV.", "Each mass is that of one parabolic band with as many holes and the same conductivity or Seebeck coefficient.", "The values without an axis are for grains of all orientations side by side.", "While one sign of carrier conducts, the coefficient depends on how the relaxation time changes with energy, and not on its length. The second set of values has scattering in proportion to the density of states, which in doped crystals missed measurements by more, nearly always falling short, and sometimes had the wrong sign.", "Doping only moves the Fermi level in the static crystal's bands, which is crude at 10²¹ per cm³. Phonon drag and polarons are left out, and whether the crystal can be so doped or so heated isn't calculated.", "The remaining notes are on the crystal's structure and ground state.", "The gap in r²SCAN is typically 20 to 30% too narrow, by our tests."], "caution": "Some of these results are doubtful; see the notes after them.", "values": {"net_doping_per_cm3": [1e+18, 1e+19, 1e+20, 1e+21], "seebeck_coefficient_microvolt_per_K": {"300 K": [590, 394, 210, 78], "600 K": [704, 506, 312, 144], "900 K": [768, 569, 373, 190]}, "seebeck_coefficient_with_scattering_by_density_of_states_microvolt_per_K": {"300 K": [499, 305, 137, 23], "600 K": [617, 420, 228, 73], "900 K": [686, 488, 293, 121]}, "seebeck_coefficient_by_axis_microvolt_per_K": {"a": {"300 K": [611, 414, 221, 66], "600 K": [701, 503, 307, 134], "900 K": [765, 566, 370, 189]}, "b": {"300 K": [605, 408, 220, 78], "600 K": [704, 506, 310, 134], "900 K": [757, 559, 362, 174]}, "c": {"300 K": [575, 379, 200, 83], "600 K": [705, 507, 315, 155], "900 K": [774, 576, 380, 198]}}, "conductivity_over_relaxation_time_1e18_per_ohm_m_s": {"300 K": [0.016, 0.16, 1.5, 12], "600 K": [0.013, 0.13, 1.3, 11], "900 K": [0.011, 0.11, 1.1, 9.6]}, "conductivity_over_relaxation_time_by_axis_1e18_per_ohm_m_s": {"a": {"300 K": [0.0096, 0.096, 0.98, 7.8], "600 K": [0.0081, 0.081, 0.8, 6.6], "900 K": [0.0066, 0.066, 0.65, 5.8]}, "b": {"300 K": [0.013, 0.13, 1.3, 11], "600 K": [0.011, 0.11, 1.1, 9.3], "900 K": [0.009, 0.09, 0.89, 7.8]}, "c": {"300 K": [0.026, 0.26, 2.3, 18], "600 K": [0.02, 0.2, 1.9, 16], "900 K": [0.017, 0.17, 1.6, 15]}}, "fermi_level_below_the_valence_band_top_eV": {"300 K": [-0.11, -0.05, 0.02, 0.14], "600 K": [-0.29, -0.17, -0.04, 0.11], "900 K": [-0.49, -0.32, -0.13, 0.07]}, "conductivity_mass_in_electron_masses": {"300 K": [1.7, 1.7, 1.8, 2.3], "600 K": [2.2, 2.2, 2.2, 2.6], "900 K": [2.6, 2.6, 2.7, 2.9]}, "seebeck_mass_in_electron_masses": {"300 K": [2.1, 2.1, 2.3, 2.7], "600 K": [2.5, 2.6, 2.6, 2.9], "900 K": [2.8, 2.8, 2.8, 2.9]}, "highest_power_factor_over_relaxation_time_1e10_W_per_m_K2_s": {"300 K": 8.0, "600 K": 23, "900 K": 35}, "doping_at_that_power_factor_per_cm3": {"300 K": 3e+20, "600 K": 1e+21, "900 K": 1e+21}, "seebeck_coefficient_at_that_power_factor_microvolt_per_K": {"300 K": 129, "600 K": 144, "900 K": 190}, "gap_of_these_bands_eV": 3.32}, "structure": {"cell": {"a": 11.991, "b": 6.971, "c": 6.532}, "sites": [["Mg", "8b", 0.1706, 0.1625, 0], ["Zn", "4a", 0, 0.3251, 0.4845], ["Se", "4a", 0, 0.3421, 0.8607], ["S", "8b", 0.163, 0.1692, 0.3759]], "relaxed_in": "r²SCAN", "starting_structure": "a calculated one from the Alexandria database"}, "ground_state": {"method": "r²SCAN", "program": "dft", "energy_above_hull_meV_per_atom": 36, "magnetic_order": "none"}, "notes_on_the_results": {"notes": ["The bands have a gap of 3.32 eV, against a gap of 3.38 eV without spin–orbit coupling.", "Within 0.3 eV of their top, the valence bands have maxima at Γ (one valley), at Γ (one valley, 0.03 eV lower) and at Γ (one valley, 0.22 eV lower).", "The highest power factor is sought among the dopings of 10¹⁷ to 10²¹ per cm³ that give the coefficient the carriers' own sign, and leave the Fermi level within 0.5 eV of the gap. At 600 and 900 K it is still rising at one of those limits."], "on_the_method": {"known_error": "In our only tests with gaps over 1 eV in r²SCAN, on three oxides and TiCoSb, whose gaps reach 2.2 eV, it fell short of all 14 measured coefficients, typically by a third."}}, "run_times": {"this_property": ["r²SCAN+SOC single point with band energies, 3 runs (12 atoms, 36 k-points): from 26 s (bands at 36 k-points) to 30 s (bands at 29 k-points) on 16 vCPUs (AMD EPYC), summing to 85 s.", "BoltzTraP2, band interpolation and Boltzmann transport (12 atoms, 20 bands, 100 irreducible k-points): 5 s on 4 vCPUs (Intel Xeon).", "BoltzTraP2, band interpolation and search for valleys (12 atoms, 20 bands, 100 irreducible k-points): 2 s on 4 vCPUs (Intel Xeon).", "Together these used 23 vCPU-minutes."]}}